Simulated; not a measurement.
{"material": "amorphous Ti₀.₉Mg₀.₁O₁.₉ on GaN", "family": "amorphous insulators on GaN and silicon carbide", "design": {"channel": "GaN", "host": "Ti", "guest": "Mg", "share": 0.1, "nitrogen": 0}, "what": "one periodic stack of amorphous Ti₀.₉Mg₀.₁O₁.₉ and GaN(0001), with two interfaces", "formula": "Ga120Mg4Ti35H18N120O83", "method": "Quenched from the melt with the learned potential PET-MAD, and partly relaxed in r²SCAN with the channel's inner planes held. The barriers use this stack's line-up, HSE06 edges for the channel, and dielectric-dependent PBE0 edges for the vibrating glass. The channel is two mirrored halves, whose backs are capped with hydrogen and face each other across a gap.", "check_against_measurements": {"summary": "Barriers for holes were compared with 18 photoemission values from three groups, mostly of simple oxides on GaN. A change of insulator within one group's values was 0.63 eV off, against 1.03 eV for predicting no change, but among the metal oxides alone it was hardly better than predicting no change. Barriers for electrons failed the same check (1.6 eV off, no better than no change), and oxynitrides, the interface's own dipole and the other properties are unchecked.", "properties": {"barrier for holes": {"bar": "missed, with an error in a change of 0.63 eV, where 0.5 was allowed and predicting no change gives 1.03", "least_change_taken_as_resolved": "0.65 eV"}}, "failed": {"barrier for electrons": "an error in a change of 1.63 eV, against a bar of 0.50 and 1.60 for predicting no change"}}, "known_limit": "Against 12 measured cases on GaN and SiC, ten of this method's conduction edges were within about 0.8 eV, as often high as low. MgO's was about 3 eV too low, and that of an oxide of Al and Ti 1.5 eV too high. So a change in the barrier for electrons between insulators was no better than predicting none.", "caveats": ["By our own rule, a cell is partly crystallised if its cations' strongest Bragg peak is over half a perfect crystal's. Glassy ones have 0.15 to 0.4 of it, and some lie between.", "The hybrid's gaps of these glasses can miss those of real films by about 2 eV either way. Silica's is 9.9 eV against a measured 8.9 (Afanas'ev and Stesmans, 2000), and MgO's barriers on GaN are 2.3 eV for holes and 0.1 for electrons, against a measured 1.2 and 2.8 (Supardan and colleagues, 2019)."], "against_photoemission": "This very pair wasn't compared. In the check's TiO₂ on GaN, the insulator's conduction edge over the channel's valence edge is 0.53 eV above one group's measured value, and the barrier for holes is 0.34 eV above one group's measured value. This design may miss by another amount.", "quench_ps": 13.8, "partly_crystallised": false, "strongest_bragg_peak_of_the_cations": 0.276, "barriers_ev": {"electrons": 0.721, "holes": 0.775}, "r2scan_gap_at_one_k_point_ev": 1.925, "largest_force_left_ev_angstrom": 0.277, "structure_from_learned_potential": {"lattice_angstrom": [[9.567, 5.524, 0.0], [-9.567, 5.524, 0.0], [0.0, 0.0, 46.525]], "sites_fractional": [["Ga", 0.0025, 0.4997, 0.6016], ["Ga", 0.1662, 0.8301, 0.604], ["Ga", 0.9991, 0.9995, 0.6044], ["Ga", 0.1683, 0.3338, 0.6037], ["Ga", 0.3316, 0.6644, 0.6019], ["Ga", 0.3299, 0.1617, 0.602], ["Ga", 0.4998, 0.5051, 0.6017], ["Ga", 0.668, 0.834, 0.6035], ["Ga", 0.4969, 0.998, 0.6028], ["Ga", 0.6667, 0.3326, 0.5957], ["Ga", 0.8317, 0.6689, 0.6016], ["Ga", 0.837, 0.1645, 0.602], ["N", 0.1666, 0.6669, 0.5882], ["N", 0.3305, 0.9966, 0.5888], ["N", 0.164, 0.1655, 0.5894], ["N", 0.3312, 0.4978, 0.5882], ["N", 0.5004, 0.8328, 0.59], ["N", 0.499, 0.3336, 0.5899], ["N", 0.6664, 0.6683, 0.5878], ["N", 0.8338, 0.9973, 0.5884], ["N", 0.6684, 0.1657, 0.5894], ["N", 0.8338, 0.5007, 0.5892], ["N", 0.0017, 0.8346, 0.5898], ["N", 0.0017, 0.3326, 0.5892], ["Ga", 0.1672, 0.6676, 0.5469], ["Ga", 0.3323, 0.9987, 0.5472], ["Ga", 0.1651, 0.1663, 0.5475], ["Ga", 0.3323, 0.4994, 0.5468], ["Ga", 0.5005, 0.8328, 0.5475], ["Ga", 0.498, 0.3336, 0.5465], ["Ga", 0.6667, 0.6676, 0.5467], ["Ga", 0.8337, 0.9987, 0.5471], ["Ga", 0.6671, 0.1646, 0.5464], ["Ga", 0.8352, 0.502, 0.5463], ["Ga", 0.0012, 0.8347, 0.5477], ["Ga", 0.001, 0.3331, 0.5472], ["N", 0.0, 0.5, 0.5335], ["N", 0.1667, 0.8333, 0.5335], ["N", 0.0, 0.0, 0.5335], ["N", 0.1667, 0.3333, 0.5335], ["N", 0.3333, 0.6667, 0.5335], ["N", 0.3333, 0.1667, 0.5335], ["N", 0.5, 0.5, 0.5335], ["N", 0.6667, 0.8333, 0.5335], ["N", 0.5, 0.0, 0.5335], ["N", 0.6667, 0.3333, 0.5335], ["N", 0.8333, 0.6667, 0.5335], ["N", 0.8333, 0.1667, 0.5335], ["Ga", 0.0, 0.5, 0.4914], ["Ga", 0.1667, 0.8333, 0.4914], ["Ga", 0.0, 0.0, 0.4914], ["Ga", 0.1667, 0.3333, 0.4914], ["Ga", 0.3333, 0.6667, 0.4914], ["Ga", 0.3333, 0.1667, 0.4914], ["Ga", 0.5, 0.5, 0.4914], ["Ga", 0.6667, 0.8333, 0.4914], ["Ga", 0.5, 0.0, 0.4914], ["Ga", 0.6667, 0.3333, 0.4914], ["Ga", 0.8333, 0.6667, 0.4914], ["Ga", 0.8333, 0.1667, 0.4914], ["N", 0.1667, 0.6667, 0.4777], ["N", 0.3333, 1.0, 0.4777], ["N", 0.1667, 0.1667, 0.4777], ["N", 0.3333, 0.5, 0.4777], ["N", 0.5, 0.8333, 0.4777], ["N", 0.5, 0.3333, 0.4777], ["N", 0.6667, 0.6667, 0.4777], ["N", 0.8333, 1.0, 0.4777], ["N", 0.6667, 0.1667, 0.4777], ["N", 0.8333, 0.5, 0.4777], ["N", 0.0, 0.8333, 0.4777], ["N", 1.0, 0.3333, 0.4777], ["Ga", 0.1667, 0.6667, 0.4356], ["Ga", 0.3333, 1.0, 0.4356], ["Ga", 0.1667, 0.1667, 0.4356], ["Ga", 0.3333, 0.5, 0.4356], ["Ga", 0.5, 0.8333, 0.4356], ["Ga", 0.5, 0.3333, 0.4356], ["Ga", 0.6667, 0.6667, 0.4356], ["Ga", 0.8333, 1.0, 0.4356], ["Ga", 0.6667, 0.1667, 0.4356], ["Ga", 0.8333, 0.5, 0.4356], ["Ga", 0.0, 0.8333, 0.4356], ["Ga", 1.0, 0.3333, 0.4356], ["N", 0.0, 0.5, 0.4218], ["N", 0.1667, 0.8333, 0.4218], ["N", 0.0, 0.0, 0.4218], ["N", 0.1667, 0.3333, 0.4218], ["N", 0.3333, 0.6667, 0.4218], ["N", 0.3333, 0.1667, 0.4218], ["N", 0.5, 0.5, 0.4218], ["N", 0.6667, 0.8333, 0.4218], ["N", 0.5, 0.0, 0.4218], ["N", 0.6667, 0.3333, 0.4218], ["N", 0.8333, 0.6667, 0.4218], ["N", 0.8333, 0.1667, 0.4218], ["Ga", 0.0, 0.5, 0.3798], ["Ga", 0.1667, 0.8333, 0.3798], ["Ga", 0.0, 0.0, 0.3798], ["Ga", 0.1667, 0.3333, 0.3798], ["Ga", 0.3333, 0.6667, 0.3798], ["Ga", 0.3333, 0.1667, 0.3798], ["Ga", 0.5, 0.5, 0.3798], ["Ga", 0.6667, 0.8333, 0.3798], ["Ga", 0.5, 0.0, 0.3798], ["Ga", 0.6667, 0.3333, 0.3798], ["Ga", 0.8333, 0.6667, 0.3798], ["Ga", 0.8333, 0.1667, 0.3798], ["N", 0.1667, 0.6667, 0.366], ["N", 0.3333, 1.0, 0.366], ["N", 0.1667, 0.1667, 0.366], ["N", 0.3333, 0.5, 0.366], ["N", 0.5, 0.8333, 0.366], ["N", 0.5, 0.3333, 0.366], ["N", 0.6667, 0.6667, 0.366], ["N", 0.8333, 1.0, 0.366], ["N", 0.6667, 0.1667, 0.366], ["N", 0.8333, 0.5, 0.366], ["N", 0.0, 0.8333, 0.366], ["N", 1.0, 0.3333, 0.366], ["H", 0.3333, 1.0, 0.3441], ["H", 0.1667, 0.1667, 0.3441], ["H", 0.3333, 0.5, 0.3441], ["H", 0.5, 0.8333, 0.3441], ["H", 0.6667, 0.6667, 0.3441], ["H", 0.6667, 0.1667, 0.3441], ["H", 0.8333, 0.5, 0.3441], ["H", 0.0, 0.8333, 0.3441], ["H", 1.0, 0.3333, 0.3441], ["Ga", 0.9985, 0.5011, 0.9993], ["Ga", 0.1644, 0.833, 0.0019], ["Ga", 0.9988, 0.9989, 0.9997], ["Ga", 0.1616, 0.3336, 0.0008], ["Ga", 0.3297, 0.6679, 0.0009], ["Ga", 0.3329, 0.167, 0.0011], ["Ga", 0.4944, 0.4982, 0.9999], ["Ga", 0.6664, 0.8358, 0.9987], ["Ga", 0.5, 0.9998, 0.0008], ["Ga", 0.6632, 0.3308, 0.9996], ["Ga", 0.8324, 0.6677, 0.9993], ["Ga", 0.8294, 0.1663, 0.9987], ["N", 0.1628, 0.666, 0.0147], ["N", 0.3332, 0.0006, 0.0142], ["N", 0.165, 0.1667, 0.0139], ["N", 0.3292, 0.5009, 0.0142], ["N", 0.5, 0.8331, 0.0143], ["N", 0.4995, 0.334, 0.0141], ["N", 0.6632, 0.6665, 0.0123], ["N", 0.8322, 0.0013, 0.0132], ["N", 0.6656, 0.1663, 0.0142], ["N", 0.83, 0.499, 0.0127], ["N", 0.9977, 0.8331, 0.0148], ["N", 0.9948, 0.3325, 0.0135], ["Ga", 0.166, 0.6662, 0.0561], ["Ga", 0.3337, 0.0001, 0.056], ["Ga", 0.1661, 0.1663, 0.0557], ["Ga", 0.3329, 0.5002, 0.0558], ["Ga", 0.5006, 0.8334, 0.0557], ["Ga", 0.5005, 0.3337, 0.0558], ["Ga", 0.6664, 0.667, 0.055], ["Ga", 0.8331, 0.0003, 0.0552], ["Ga", 0.6671, 0.1668, 0.0557], ["Ga", 0.8331, 0.5, 0.0551], ["Ga", 0.9994, 0.8333, 0.056], ["Ga", 0.9989, 0.333, 0.0554], ["N", 0.0, 0.5, 0.0696], ["N", 0.1667, 0.8333, 0.0696], ["N", 0.0, 0.0, 0.0696], ["N", 0.1667, 0.3333, 0.0696], ["N", 0.3333, 0.6667, 0.0696], ["N", 0.3333, 0.1667, 0.0696], ["N", 0.5, 0.5, 0.0696], ["N", 0.6667, 0.8333, 0.0696], ["N", 0.5, 0.0, 0.0696], ["N", 0.6667, 0.3333, 0.0696], ["N", 0.8333, 0.6667, 0.0696], ["N", 0.8333, 0.1667, 0.0696], ["Ga", 0.0, 0.5, 0.1116], ["Ga", 0.1667, 0.8333, 0.1116], ["Ga", 0.0, 0.0, 0.1116], ["Ga", 0.1667, 0.3333, 0.1116], ["Ga", 0.3333, 0.6667, 0.1116], ["Ga", 0.3333, 0.1667, 0.1116], ["Ga", 0.5, 0.5, 0.1116], ["Ga", 0.6667, 0.8333, 0.1116], ["Ga", 0.5, 0.0, 0.1116], ["Ga", 0.6667, 0.3333, 0.1116], ["Ga", 0.8333, 0.6667, 0.1116], ["Ga", 0.8333, 0.1667, 0.1116], ["N", 0.1667, 0.6667, 0.1254], ["N", 0.3333, 1.0, 0.1254], ["N", 0.1667, 0.1667, 0.1254], ["N", 0.3333, 0.5, 0.1254], ["N", 0.5, 0.8333, 0.1254], ["N", 0.5, 0.3333, 0.1254], ["N", 0.6667, 0.6667, 0.1254], ["N", 0.8333, 1.0, 0.1254], ["N", 0.6667, 0.1667, 0.1254], ["N", 0.8333, 0.5, 0.1254], ["N", 0.0, 0.8333, 0.1254], ["N", 1.0, 0.3333, 0.1254], ["Ga", 0.1667, 0.6667, 0.1675], ["Ga", 0.3333, 1.0, 0.1675], ["Ga", 0.1667, 0.1667, 0.1675], ["Ga", 0.3333, 0.5, 0.1675], ["Ga", 0.5, 0.8333, 0.1675], ["Ga", 0.5, 0.3333, 0.1675], ["Ga", 0.6667, 0.6667, 0.1675], ["Ga", 0.8333, 1.0, 0.1675], ["Ga", 0.6667, 0.1667, 0.1675], ["Ga", 0.8333, 0.5, 0.1675], ["Ga", 0.0, 0.8333, 0.1675], ["Ga", 1.0, 0.3333, 0.1675], ["N", 0.0, 0.5, 0.1812], ["N", 0.1667, 0.8333, 0.1812], ["N", 0.0, 0.0, 0.1812], ["N", 0.1667, 0.3333, 0.1812], ["N", 0.3333, 0.6667, 0.1812], ["N", 0.3333, 0.1667, 0.1812], ["N", 0.5, 0.5, 0.1812], ["N", 0.6667, 0.8333, 0.1812], ["N", 0.5, 0.0, 0.1812], ["N", 0.6667, 0.3333, 0.1812], ["N", 0.8333, 0.6667, 0.1812], ["N", 0.8333, 0.1667, 0.1812], ["Ga", 0.0, 0.5, 0.2233], ["Ga", 0.1667, 0.8333, 0.2233], ["Ga", 0.0, 0.0, 0.2233], ["Ga", 0.1667, 0.3333, 0.2233], ["Ga", 0.3333, 0.6667, 0.2233], ["Ga", 0.3333, 0.1667, 0.2233], ["Ga", 0.5, 0.5, 0.2233], ["Ga", 0.6667, 0.8333, 0.2233], ["Ga", 0.5, 0.0, 0.2233], ["Ga", 0.6667, 0.3333, 0.2233], ["Ga", 0.8333, 0.6667, 0.2233], ["Ga", 0.8333, 0.1667, 0.2233], ["N", 0.1667, 0.6667, 0.237], ["N", 0.3333, 1.0, 0.237], ["N", 0.1667, 0.1667, 0.237], ["N", 0.3333, 0.5, 0.237], ["N", 0.5, 0.8333, 0.237], ["N", 0.5, 0.3333, 0.237], ["N", 0.6667, 0.6667, 0.237], ["N", 0.8333, 1.0, 0.237], ["N", 0.6667, 0.1667, 0.237], ["N", 0.8333, 0.5, 0.237], ["N", 0.0, 0.8333, 0.237], ["N", 1.0, 0.3333, 0.237], ["H", 0.3333, 1.0, 0.259], ["H", 0.1667, 0.1667, 0.259], ["H", 0.3333, 0.5, 0.259], ["H", 0.5, 0.8333, 0.259], ["H", 0.6667, 0.6667, 0.259], ["H", 0.6667, 0.1667, 0.259], ["H", 0.8333, 0.5, 0.259], ["H", 0.0, 0.8333, 0.259], ["H", 1.0, 0.3333, 0.259], ["Ti", 0.9713, 0.322, 0.9307], ["Ti", 0.6118, 0.2367, 0.7664], ["O", 0.3574, 0.6575, 0.7388], ["O", 0.1581, 0.0991, 0.6966], ["Ti", 0.0693, 0.9327, 0.8808], ["Ti", 0.1292, 0.2861, 0.7793], ["O", 0.3263, 0.6395, 0.8153], ["O", 0.4922, 0.017, 0.8517], ["O", 0.6826, 0.4465, 0.8408], ["Ti", 0.2392, 0.2162, 0.6653], ["O", 0.502, 0.0018, 0.9608], ["Ti", 0.3201, 0.0087, 0.938], ["O", 0.2537, 0.9467, 0.8712], ["O", 0.8073, 0.2974, 0.9148], ["O", 0.4617, 0.6731, 0.9169], ["O", 0.8451, 0.0331, 0.8195], ["O", 0.409, 0.8748, 0.697], ["O", 0.3308, 0.7018, 0.9622], ["Ti", 0.4813, 0.7729, 0.7134], ["O", 0.6241, 0.7222, 0.8265], ["Mg", 0.8809, 0.5483, 0.8336], ["O", 0.69, 0.3891, 0.7331], ["O", 0.0364, 0.7051, 0.9164], ["O", 0.1488, 0.5143, 0.9132], ["O", 0.3006, 0.6397, 0.641], ["O", 0.2099, 0.548, 0.6891], ["O", 0.1746, 0.4637, 0.7747], ["O", 0.1436, 0.7957, 0.6433], ["O", 0.6542, 0.5066, 0.6834], ["Ti", 0.9872, 0.8249, 0.94], ["O", 0.9949, 0.9952, 0.6454], ["O", 0.4753, 0.1091, 0.9133], ["O", 0.0085, 0.4993, 0.6409], ["O", 0.456, 0.1559, 0.8006], ["O", 0.496, 0.1987, 0.6896], ["Ti", 0.4385, 0.9375, 0.8875], ["O", 0.1807, 0.998, 0.918], ["O", 0.4491, 0.4584, 0.9618], ["O", 0.0233, 0.5104, 0.96], ["O", 0.203, 0.1846, 0.7594], ["Ti", 0.4952, 0.8269, 0.9409], ["O", 0.9503, 0.1815, 0.7659], ["O", 0.7084, 0.156, 0.7456], ["Ti", 0.0679, 0.8302, 0.8007], ["O", 0.6588, 0.8599, 0.9589], ["O", 0.5001, 0.6603, 0.6856], ["Ti", 0.785, 0.1089, 0.788], ["O", 0.6479, 0.2959, 0.9606], ["O", 0.6623, 0.9274, 0.7812], ["O", 0.9541, 0.9558, 0.7387], ["O", 0.0333, 0.5476, 0.7381], ["Ti", 0.6672, 0.5335, 0.7566], ["Ti", 0.2329, 0.6992, 0.8393], ["Mg", 0.2777, 0.2839, 0.8694], ["O", 0.1527, 0.3202, 0.961], ["O", 0.8638, 0.3581, 0.6998], ["Mg", 0.8557, 0.0066, 0.9351], ["O", 0.3154, 0.1534, 0.6409], ["O", 0.7043, 0.7153, 0.7673], ["O", 0.8205, 0.1682, 0.9583], ["O", 0.9208, 0.1127, 0.6989], ["Ti", 0.6545, 0.1789, 0.9362], ["O", 0.3999, 0.2258, 0.8501], ["O", 0.1342, 0.3295, 0.7265], ["Ti", 0.2913, 0.0873, 0.7736], ["O", 0.1758, 0.9085, 0.7665], ["O", 0.9185, 0.873, 0.9074], ["Ti", 0.1787, 0.5096, 0.737], ["O", 0.5049, 0.5513, 0.6397], ["O", 0.9376, 0.899, 0.7974], ["O", 0.1943, 0.0513, 0.8121], ["O", 0.0016, 0.6544, 0.6874], ["O", 0.8133, 0.6752, 0.6406], ["O", 0.8168, 0.81, 0.6875], ["Ti", 0.0259, 0.0462, 0.8272], ["Ti", 0.1456, 0.6627, 0.9362], ["O", 0.8562, 0.1391, 0.6401], ["Ti", 0.894, 0.5281, 0.7163], ["Ti", 0.5321, 0.366, 0.7058], ["Ti", 0.8046, 0.1854, 0.7119], ["O", 0.5109, 0.4684, 0.7364], ["O", 0.0002, 0.8538, 0.846], ["Ti", 0.5034, 0.0433, 0.6783], ["O", 0.6612, 0.8609, 0.7246], ["O", 0.5887, 0.9566, 0.9091], ["Ti", 0.1293, 0.6336, 0.6627], ["O", 0.4892, 0.0178, 0.6409], ["O", 0.0614, 0.5776, 0.8459], ["O", 0.9823, 0.9755, 0.9608], ["O", 0.4382, 0.4363, 0.8086], ["O", 0.326, 0.1641, 0.9606], ["O", 0.3449, 0.7326, 0.8728], ["O", 0.3202, 0.8401, 0.9209], ["Ti", 0.336, 0.5245, 0.6666], ["O", 0.3698, 0.3703, 0.6848], ["O", 0.3536, 0.4904, 0.8609], ["Ti", 0.7977, 0.8102, 0.7294], ["Ti", 0.3486, 0.0403, 0.8386], ["Ti", 0.6682, 0.6594, 0.6636], ["Ti", 0.3042, 0.3194, 0.9449], ["Ti", 0.7414, 0.8393, 0.8], ["O", 0.1126, 0.2362, 0.8163], ["Ti", 0.0729, 0.1371, 0.7251], ["O", 0.1625, 0.8401, 0.9619], ["O", 0.8257, 0.6481, 0.7314], ["O", 0.6422, 0.4057, 0.7846], ["Ti", 0.4404, 0.5809, 0.8274], ["O", 0.2008, 0.341, 0.6437], ["O", 0.0979, 0.0997, 0.866], ["Mg", 0.9836, 0.809, 0.6651], ["O", 0.3038, 0.3705, 0.9081], ["O", 0.6805, 0.0731, 0.6847], ["O", 0.4427, 0.1569, 0.7478], ["O", 0.8525, 0.688, 0.9604], ["Ti", 0.3208, 0.562, 0.8957], ["O", 0.9789, 0.1894, 0.9144], ["O", 0.948, 0.6545, 0.7982], ["O", 0.2374, 0.847, 0.8193], ["Ti", 0.8404, 0.0058, 0.663], ["O", 0.7166, 0.2166, 0.7978], ["O", 0.6938, 0.8474, 0.6433], ["Ti", 0.5319, 0.3439, 0.8217]]}, "structure_after_r2scan": {"lattice_angstrom": [[9.567, 5.524, 0.0], [-9.567, 5.524, 0.0], [0.0, 0.0, 46.525]], "sites_fractional": [["Ga", 0.0044, 0.4994, 0.6025], ["Ga", 0.1687, 0.8301, 0.6037], ["Ga", 0.0021, 0.9988, 0.6037], ["Ga", 0.1754, 0.3338, 0.6064], ["Ga", 0.3329, 0.6654, 0.6025], ["Ga", 0.3308, 0.1608, 0.6031], ["Ga", 0.5022, 0.5062, 0.6023], ["Ga", 0.6705, 0.8354, 0.6036], ["Ga", 0.5012, 0.0024, 0.6045], ["Ga", 0.6682, 0.3323, 0.5969], ["Ga", 0.8337, 0.6691, 0.602], ["Ga", 0.8394, 0.1648, 0.6032], ["N", 0.1678, 0.6659, 0.5882], ["N", 0.3344, 0.9973, 0.5892], ["N", 0.167, 0.1668, 0.5898], ["N", 0.3336, 0.4992, 0.5889], ["N", 0.5022, 0.8355, 0.5908], ["N", 0.5002, 0.3337, 0.5904], ["N", 0.6685, 0.6692, 0.588], ["N", 0.8364, 0.9983, 0.5885], ["N", 0.6718, 0.1669, 0.5894], ["N", 0.8356, 0.5005, 0.5895], ["N", 0.0036, 0.8335, 0.5894], ["N", 0.0067, 0.3328, 0.5906], ["Ga", 0.1673, 0.6673, 0.547], ["Ga", 0.333, 0.9989, 0.5476], ["Ga", 0.1657, 0.1671, 0.5479], ["Ga", 0.3321, 0.4993, 0.5474], ["Ga", 0.5004, 0.8335, 0.5481], ["Ga", 0.4982, 0.3334, 0.547], ["Ga", 0.6669, 0.6677, 0.5469], ["Ga", 0.8339, 0.9991, 0.5473], ["Ga", 0.6674, 0.1647, 0.5469], ["Ga", 0.8354, 0.5019, 0.5467], ["Ga", 0.0013, 0.8344, 0.5476], ["Ga", 0.002, 0.333, 0.5481], ["N", 0.0, 0.5, 0.5335], ["N", 0.1667, 0.8333, 0.5335], ["N", 0.0, 0.0, 0.5335], ["N", 0.1667, 0.3333, 0.5335], ["N", 0.3333, 0.6667, 0.5335], ["N", 0.3333, 0.1667, 0.5335], ["N", 0.5, 0.5, 0.5335], ["N", 0.6667, 0.8333, 0.5335], ["N", 0.5, 0.0, 0.5335], ["N", 0.6667, 0.3333, 0.5335], ["N", 0.8333, 0.6667, 0.5335], ["N", 0.8333, 0.1667, 0.5335], ["Ga", 0.0, 0.5, 0.4914], ["Ga", 0.1667, 0.8333, 0.4914], ["Ga", 0.0, 0.0, 0.4914], ["Ga", 0.1667, 0.3333, 0.4914], ["Ga", 0.3333, 0.6667, 0.4914], ["Ga", 0.3333, 0.1667, 0.4914], ["Ga", 0.5, 0.5, 0.4914], ["Ga", 0.6667, 0.8333, 0.4914], ["Ga", 0.5, 0.0, 0.4914], ["Ga", 0.6667, 0.3333, 0.4914], ["Ga", 0.8333, 0.6667, 0.4914], ["Ga", 0.8333, 0.1667, 0.4914], ["N", 0.1667, 0.6667, 0.4777], ["N", 0.3333, 1.0, 0.4777], ["N", 0.1667, 0.1667, 0.4777], ["N", 0.3333, 0.5, 0.4777], ["N", 0.5, 0.8333, 0.4777], ["N", 0.5, 0.3333, 0.4777], ["N", 0.6667, 0.6667, 0.4777], ["N", 0.8333, 1.0, 0.4777], ["N", 0.6667, 0.1667, 0.4777], ["N", 0.8333, 0.5, 0.4777], ["N", 0.0, 0.8333, 0.4777], ["N", 1.0, 0.3333, 0.4777], ["Ga", 0.1667, 0.6667, 0.4356], ["Ga", 0.3333, 1.0, 0.4356], ["Ga", 0.1667, 0.1667, 0.4356], ["Ga", 0.3333, 0.5, 0.4356], ["Ga", 0.5, 0.8333, 0.4356], ["Ga", 0.5, 0.3333, 0.4356], ["Ga", 0.6667, 0.6667, 0.4356], ["Ga", 0.8333, 1.0, 0.4356], ["Ga", 0.6667, 0.1667, 0.4356], ["Ga", 0.8333, 0.5, 0.4356], ["Ga", 0.0, 0.8333, 0.4356], ["Ga", 1.0, 0.3333, 0.4356], ["N", 0.0, 0.5, 0.4218], ["N", 0.1667, 0.8333, 0.4218], ["N", 0.0, 0.0, 0.4218], ["N", 0.1667, 0.3333, 0.4218], ["N", 0.3333, 0.6667, 0.4218], ["N", 0.3333, 0.1667, 0.4218], ["N", 0.5, 0.5, 0.4218], ["N", 0.6667, 0.8333, 0.4218], ["N", 0.5, 0.0, 0.4218], ["N", 0.6667, 0.3333, 0.4218], ["N", 0.8333, 0.6667, 0.4218], ["N", 0.8333, 0.1667, 0.4218], ["Ga", 0.0, 0.5, 0.3798], ["Ga", 0.1667, 0.8333, 0.3798], ["Ga", 0.0, 0.0, 0.3798], ["Ga", 0.1667, 0.3333, 0.3798], ["Ga", 0.3333, 0.6667, 0.3798], ["Ga", 0.3333, 0.1667, 0.3798], ["Ga", 0.5, 0.5, 0.3798], ["Ga", 0.6667, 0.8333, 0.3798], ["Ga", 0.5, 0.0, 0.3798], ["Ga", 0.6667, 0.3333, 0.3798], ["Ga", 0.8333, 0.6667, 0.3798], ["Ga", 0.8333, 0.1667, 0.3798], ["N", 0.1667, 0.6667, 0.366], ["N", 0.3333, 1.0, 0.366], ["N", 0.1667, 0.1667, 0.366], ["N", 0.3333, 0.5, 0.366], ["N", 0.5, 0.8333, 0.366], ["N", 0.5, 0.3333, 0.366], ["N", 0.6667, 0.6667, 0.366], ["N", 0.8333, 1.0, 0.366], ["N", 0.6667, 0.1667, 0.366], ["N", 0.8333, 0.5, 0.366], ["N", 0.0, 0.8333, 0.366], ["N", 1.0, 0.3333, 0.366], ["H", 0.3333, 1.0, 0.3441], ["H", 0.1667, 0.1667, 0.3441], ["H", 0.3333, 0.5, 0.3441], ["H", 0.5, 0.8333, 0.3441], ["H", 0.6667, 0.6667, 0.3441], ["H", 0.6667, 0.1667, 0.3441], ["H", 0.8333, 0.5, 0.3441], ["H", 0.0, 0.8333, 0.3441], ["H", 1.0, 0.3333, 0.3441], ["Ga", 0.9993, 0.5018, 0.9993], ["Ga", 0.164, 0.834, 0.002], ["Ga", 0.9981, 0.9989, 0.9997], ["Ga", 0.1626, 0.3342, 0.0004], ["Ga", 0.3302, 0.6693, 0.001], ["Ga", 0.3325, 0.1687, 0.0007], ["Ga", 0.4941, 0.4985, 0.9995], ["Ga", 0.666, 0.8367, 0.999], ["Ga", 0.4999, 0.001, 0.0011], ["Ga", 0.6634, 0.3314, 0.9997], ["Ga", 0.8326, 0.668, 0.9994], ["Ga", 0.8298, 0.1672, 0.9989], ["N", 0.1633, 0.6671, 0.0147], ["N", 0.333, 0.0022, 0.014], ["N", 0.1647, 0.1672, 0.0137], ["N", 0.3296, 0.5016, 0.0139], ["N", 0.5, 0.8343, 0.0144], ["N", 0.4995, 0.3349, 0.0138], ["N", 0.663, 0.6669, 0.0121], ["N", 0.8322, 0.0021, 0.0132], ["N", 0.6661, 0.1672, 0.0143], ["N", 0.8307, 0.4994, 0.0127], ["N", 0.9975, 0.8336, 0.0149], ["N", 0.996, 0.3333, 0.0133], ["Ga", 0.1661, 0.6664, 0.0561], ["Ga", 0.3336, 0.0005, 0.056], ["Ga", 0.1661, 0.1664, 0.0556], ["Ga", 0.3329, 0.5002, 0.0557], ["Ga", 0.5004, 0.8335, 0.0558], ["Ga", 0.5003, 0.3337, 0.0556], ["Ga", 0.6662, 0.6669, 0.0549], ["Ga", 0.8332, 0.0005, 0.0552], ["Ga", 0.6671, 0.1669, 0.0558], ["Ga", 0.8332, 0.5, 0.0551], ["Ga", 0.9994, 0.8335, 0.056], ["Ga", 0.9992, 0.3332, 0.0554], ["N", 0.0, 0.5, 0.0696], ["N", 0.1667, 0.8333, 0.0696], ["N", 0.0, 0.0, 0.0696], ["N", 0.1667, 0.3333, 0.0696], ["N", 0.3333, 0.6667, 0.0696], ["N", 0.3333, 0.1667, 0.0696], ["N", 0.5, 0.5, 0.0696], ["N", 0.6667, 0.8333, 0.0696], ["N", 0.5, 0.0, 0.0696], ["N", 0.6667, 0.3333, 0.0696], ["N", 0.8333, 0.6667, 0.0696], ["N", 0.8333, 0.1667, 0.0696], ["Ga", 0.0, 0.5, 0.1116], ["Ga", 0.1667, 0.8333, 0.1116], ["Ga", 0.0, 0.0, 0.1116], ["Ga", 0.1667, 0.3333, 0.1116], ["Ga", 0.3333, 0.6667, 0.1116], ["Ga", 0.3333, 0.1667, 0.1116], ["Ga", 0.5, 0.5, 0.1116], ["Ga", 0.6667, 0.8333, 0.1116], ["Ga", 0.5, 0.0, 0.1116], ["Ga", 0.6667, 0.3333, 0.1116], ["Ga", 0.8333, 0.6667, 0.1116], ["Ga", 0.8333, 0.1667, 0.1116], ["N", 0.1667, 0.6667, 0.1254], ["N", 0.3333, 1.0, 0.1254], ["N", 0.1667, 0.1667, 0.1254], ["N", 0.3333, 0.5, 0.1254], ["N", 0.5, 0.8333, 0.1254], ["N", 0.5, 0.3333, 0.1254], ["N", 0.6667, 0.6667, 0.1254], ["N", 0.8333, 1.0, 0.1254], ["N", 0.6667, 0.1667, 0.1254], ["N", 0.8333, 0.5, 0.1254], ["N", 0.0, 0.8333, 0.1254], ["N", 1.0, 0.3333, 0.1254], ["Ga", 0.1667, 0.6667, 0.1675], ["Ga", 0.3333, 1.0, 0.1675], ["Ga", 0.1667, 0.1667, 0.1675], ["Ga", 0.3333, 0.5, 0.1675], ["Ga", 0.5, 0.8333, 0.1675], ["Ga", 0.5, 0.3333, 0.1675], ["Ga", 0.6667, 0.6667, 0.1675], ["Ga", 0.8333, 1.0, 0.1675], ["Ga", 0.6667, 0.1667, 0.1675], ["Ga", 0.8333, 0.5, 0.1675], ["Ga", 0.0, 0.8333, 0.1675], ["Ga", 1.0, 0.3333, 0.1675], ["N", 0.0, 0.5, 0.1812], ["N", 0.1667, 0.8333, 0.1812], ["N", 0.0, 0.0, 0.1812], ["N", 0.1667, 0.3333, 0.1812], ["N", 0.3333, 0.6667, 0.1812], ["N", 0.3333, 0.1667, 0.1812], ["N", 0.5, 0.5, 0.1812], ["N", 0.6667, 0.8333, 0.1812], ["N", 0.5, 0.0, 0.1812], ["N", 0.6667, 0.3333, 0.1812], ["N", 0.8333, 0.6667, 0.1812], ["N", 0.8333, 0.1667, 0.1812], ["Ga", 0.0, 0.5, 0.2233], ["Ga", 0.1667, 0.8333, 0.2233], ["Ga", 0.0, 0.0, 0.2233], ["Ga", 0.1667, 0.3333, 0.2233], ["Ga", 0.3333, 0.6667, 0.2233], ["Ga", 0.3333, 0.1667, 0.2233], ["Ga", 0.5, 0.5, 0.2233], ["Ga", 0.6667, 0.8333, 0.2233], ["Ga", 0.5, 0.0, 0.2233], ["Ga", 0.6667, 0.3333, 0.2233], ["Ga", 0.8333, 0.6667, 0.2233], ["Ga", 0.8333, 0.1667, 0.2233], ["N", 0.1667, 0.6667, 0.237], ["N", 0.3333, 1.0, 0.237], ["N", 0.1667, 0.1667, 0.237], ["N", 0.3333, 0.5, 0.237], ["N", 0.5, 0.8333, 0.237], ["N", 0.5, 0.3333, 0.237], ["N", 0.6667, 0.6667, 0.237], ["N", 0.8333, 1.0, 0.237], ["N", 0.6667, 0.1667, 0.237], ["N", 0.8333, 0.5, 0.237], ["N", 0.0, 0.8333, 0.237], ["N", 1.0, 0.3333, 0.237], ["H", 0.3333, 1.0, 0.259], ["H", 0.1667, 0.1667, 0.259], ["H", 0.3333, 0.5, 0.259], ["H", 0.5, 0.8333, 0.259], ["H", 0.6667, 0.6667, 0.259], ["H", 0.6667, 0.1667, 0.259], ["H", 0.8333, 0.5, 0.259], ["H", 0.0, 0.8333, 0.259], ["H", 1.0, 0.3333, 0.259], ["Ti", 0.9706, 0.322, 0.9309], ["Ti", 0.6562, 0.264, 0.7649], ["O", 0.3574, 0.671, 0.7377], ["O", 0.1577, 0.1215, 0.6983], ["Ti", 0.0756, 0.9435, 0.882], ["Ti", 0.2105, 0.3094, 0.7881], ["O", 0.3443, 0.6584, 0.8128], ["O", 0.495, 0.0229, 0.8522], ["O", 0.6905, 0.4324, 0.8387], ["Ti", 0.2854, 0.2268, 0.6717], ["O", 0.499, 0.0025, 0.9612], ["Ti", 0.322, 0.012, 0.9384], ["O", 0.2631, 0.9597, 0.8725], ["O", 0.8073, 0.2978, 0.9149], ["O", 0.4619, 0.6786, 0.9164], ["O", 0.8718, 0.0583, 0.8222], ["O", 0.4196, 0.8972, 0.6957], ["O", 0.3309, 0.7032, 0.9623], ["Ti", 0.4803, 0.7832, 0.7117], ["O", 0.635, 0.7387, 0.8243], ["Mg", 0.8744, 0.4813, 0.8204], ["O", 0.708, 0.4062, 0.733], ["O", 0.0376, 0.7068, 0.9167], ["O", 0.1522, 0.519, 0.913], ["O", 0.3016, 0.6431, 0.6415], ["O", 0.2181, 0.5549, 0.6902], ["O", 0.2156, 0.457, 0.7715], ["O", 0.149, 0.797, 0.6427], ["O", 0.6629, 0.5205, 0.6847], ["Ti", 0.9875, 0.8243, 0.94], ["O", 0.9939, 0.9841, 0.6439], ["O", 0.4741, 0.1115, 0.9138], ["O", 0.0103, 0.5042, 0.6417], ["O", 0.4731, 0.1628, 0.8029], ["O", 0.4485, 0.2113, 0.6896], ["Ti", 0.4353, 0.9367, 0.8875], ["O", 0.178, 0.9979, 0.9187], ["O", 0.448, 0.4596, 0.9611], ["O", 0.0248, 0.5099, 0.9601], ["O", 0.2463, 0.2082, 0.7565], ["Ti", 0.4948, 0.8306, 0.9412], ["O", 0.0216, 0.1944, 0.7749], ["O", 0.786, 0.2117, 0.7478], ["Ti", 0.0667, 0.8324, 0.8014], ["O", 0.6568, 0.8617, 0.9592], ["O", 0.5083, 0.6749, 0.6846], ["Ti", 0.8463, 0.1555, 0.7894], ["O", 0.6466, 0.2955, 0.9608], ["O", 0.7101, 0.9798, 0.7804], ["O", 0.956, 0.9761, 0.7399], ["O", 0.0489, 0.5622, 0.7422], ["Ti", 0.6917, 0.5585, 0.7585], ["Ti", 0.234, 0.6978, 0.837], ["Mg", 0.2719, 0.3004, 0.8645], ["O", 0.1564, 0.3225, 0.9605], ["O", 0.8996, 0.4038, 0.6975], ["Mg", 0.8562, 0.007, 0.935], ["O", 0.3048, 0.1391, 0.6413], ["O", 0.7179, 0.7373, 0.7676], ["O", 0.821, 0.1699, 0.9585], ["O", 0.8981, 0.1, 0.6973], ["Ti", 0.6542, 0.1803, 0.9361], ["O", 0.4032, 0.2362, 0.8503], ["O", 0.0753, 0.319, 0.7238], ["Ti", 0.3157, 0.0924, 0.7731], ["O", 0.1908, 0.9176, 0.7674], ["O", 0.9213, 0.8769, 0.907], ["Ti", 0.1817, 0.5133, 0.7367], ["O", 0.5115, 0.5522, 0.6404], ["O", 0.9489, 0.9133, 0.7973], ["O", 0.2131, 0.0807, 0.809], ["O", 0.0272, 0.6816, 0.6894], ["O", 0.8181, 0.677, 0.6409], ["O", 0.8234, 0.8192, 0.6874], ["Ti", 0.044, 0.0611, 0.8282], ["Ti", 0.1469, 0.6626, 0.9361], ["O", 0.8504, 0.136, 0.6413], ["Ti", 0.9186, 0.5543, 0.7174], ["Ti", 0.5451, 0.3914, 0.7084], ["Ti", 0.8454, 0.2284, 0.7101], ["O", 0.5312, 0.4912, 0.7391], ["O", 0.0221, 0.881, 0.8441], ["Ti", 0.5011, 0.071, 0.6797], ["O", 0.6575, 0.8665, 0.7245], ["O", 0.5874, 0.9608, 0.9096], ["Ti", 0.136, 0.6382, 0.6628], ["O", 0.5115, 0.0472, 0.6422], ["O", 0.0661, 0.5596, 0.8381], ["O", 0.9804, 0.9745, 0.9608], ["O", 0.4267, 0.4327, 0.8058], ["O", 0.3259, 0.1676, 0.9602], ["O", 0.3361, 0.7364, 0.8721], ["O", 0.3202, 0.8426, 0.9212], ["Ti", 0.3417, 0.5267, 0.6673], ["O", 0.3817, 0.4011, 0.6905], ["O", 0.3744, 0.5135, 0.8591], ["Ti", 0.8011, 0.828, 0.7289], ["Ti", 0.3547, 0.0493, 0.8397], ["Ti", 0.6735, 0.6703, 0.6631], ["Ti", 0.3052, 0.3237, 0.9432], ["Ti", 0.7604, 0.8676, 0.7998], ["O", 0.1544, 0.2702, 0.8254], ["Ti", 0.0842, 0.1583, 0.7309], ["O", 0.1621, 0.8415, 0.9622], ["O", 0.8385, 0.668, 0.7318], ["O", 0.6566, 0.4171, 0.7844], ["Ti", 0.4528, 0.5943, 0.8248], ["O", 0.2287, 0.3464, 0.6457], ["O", 0.1032, 0.108, 0.868], ["Mg", 0.9908, 0.8118, 0.6643], ["O", 0.3025, 0.3786, 0.9059], ["O", 0.6747, 0.1461, 0.6923], ["O", 0.4848, 0.1568, 0.7498], ["O", 0.8542, 0.6879, 0.9606], ["Ti", 0.324, 0.5655, 0.8951], ["O", 0.9799, 0.1894, 0.9148], ["O", 0.945, 0.6584, 0.7966], ["O", 0.234, 0.853, 0.8208], ["Ti", 0.8547, 0.0037, 0.6623], ["O", 0.79, 0.2803, 0.7989], ["O", 0.6954, 0.8462, 0.6432], ["Ti", 0.5342, 0.3434, 0.8215]]}, "definitions": "The barrier for holes is the channel's valence edge less the insulator's, and that for electrons is the insulator's conduction edge less the channel's. By our own rule, the glass's valence edge passes over one filled level for every 20 anions, which in oxides usually puts it 0.2 to 0.7 eV under the highest, and with nitrogen can put it further. Its conduction edge passes over up to as many empty levels that are spread over fewer than ten atoms.", "run_times": ["r²SCAN and HSE06 on the channel's crystal (4 atoms): 11 s on 16 vCPUs (Intel Xeon).", "melt, quench and vibrations of the glass with PET-MAD, 6 runs (107 atoms): 1,479 to 1,655 s each on 4 vCPUs (Intel Xeon).", "r²SCAN relaxation of the glass in the DFT code, 6 runs (107 atoms): 259 to 1,138 s each on 16 vCPUs (Intel Xeon).", "levels of the glass in the DFT code, once with HSE06 and twice with dielectric-dependent PBE0, 6 runs (107 atoms): 349 to 669 s each on 16 vCPUs (AMD EPYC, Intel Xeon).", "melt and quench of the insulator on the channel with PET-MAD, 10 runs (290 atoms): 891 to 1,621 s each on 16 vCPUs (AMD EPYC, Intel Xeon).", "r²SCAN relaxation of the stack in the DFT code, 10 runs (380 atoms): 381 to 941 s each on 16 vCPUs (AMD EPYC, Intel Xeon)."]}